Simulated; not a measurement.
{"formula": "Mo0.75W0.25Se2", "space_group": "P6_3/mmc", "property": "random alloy", "of": {"alloy": "Mo1-xWxSe2", "x": 0.25}, "method": {"name": "r²SCAN+rVV10 on a special quasirandom cell of 108 atoms, at 0 K and without the entropy of mixing; the gap is HSE06's without spin–orbit coupling, self-consistent on one k-point, plus what a dense mesh adds in the end members, and with degenerate band edges averaged", "program": "The DFT code, and icet 4.0 for the arrangement", "known_error": "In our tests on 150 semiconductors to which it gave 1 to 4 eV, HSE06 missed the measured gap by 0.3 eV on average, and was up to about 1 eV too narrow in ionic ones; in 15 alloys, mostly of tetrahedral semiconductors, its bowing was 0.2 eV off on average."}, "notes": ["The distances are means over each shared site's 6 nearest atoms.", "The formation energy is relative to bcc Mo, bcc W and trigonal Se.", "Coordinates of k are in the reciprocal axes of the conventional cell."], "structure": {"cell": {"a": 3.304, "c": 13.108}, "sites": [[{"Mo": 0.75, "W": 0.25}, "2c", "1/3", "2/3", 0.25], ["Se", "4f", "1/3", "2/3", 0.6234]], "relaxed_in": "r²SCAN+rVV10", "starting_structure": "one between the relaxed MoSe2 and WSe2, both begun in the structure of MoSe2, which is a calculated one from the Materials Project"}, "values": {"band_gap_eV": 1.42, "band_gap_with_spin_orbit_eV": 1.4, "gap_type": "indirect", "valence_top_at": "Γ", "conduction_bottom_at": "near k = (0.18, 0.18, 0)", "least_direct_gap_eV": 1.84, "gaps_to_the_conduction_edge_at_other_points_eV": {"K": 1.59}, "bowing_at_this_x_eV": 0.01, "end_members_gaps_in_this_structure_eV": {"MoSe2": 1.39, "WSe2": 1.5}, "mixing_energy_meV_per_atom": -1.0, "interaction_parameter_eV_per_shared_site": -0.016, "formation_energy_eV_per_atom": -0.721, "density_g_per_cm3": 7.39, "volume_Å3_per_atom": 20.66, "volume_above_vegards_law_percent": 0.0, "mean_nearest_neighbour_distances_Å": {"Mo–Se": 2.53, "W–Se": 2.53}}, "ground_state": {"method": "r²SCAN+rVV10", "program": "dft", "energy_above_hull_meV_per_atom": 0}, "notes_on_the_results": {"notes": ["The gap with spin–orbit coupling is HSE06's, less the 0.02 eV that the coupling takes from r²SCAN+rVV10's gap in this cell.", "The structure is the supercell's average, in MoSe2's symmetry, and the atoms lie up to 0.01 Å from its sites. A learned potential took the relaxation's first steps, and DFT finished it.", "Another structure of this formula, one from the Materials Project in space group P3m1, lies 20 meV per atom above the crystal."]}, "run_times": {"this_property": ["r²SCAN+rVV10 single point, 4 runs (6 atoms): from 15 s (144 k-points) to 26 s (98 k-points, spin-polarised) on 4 vCPUs, summing to 76 s.", "r²SCAN+rVV10 relaxation, 6 runs (6 atoms): from 12 s (98 k-points, 2 steps) to 2.2 min (98 k-points, 12 steps) on 4 vCPUs, summing to 4.8 min.", "r²SCAN+rVV10 relaxation (108 atoms, 2×2×2 k-mesh, 6 steps): 66 min on 16 vCPUs (Intel Xeon).", "r²SCAN+rVV10 single point with band energies, 7 runs (6 atoms): from 7 s (300 k-points, bands at 8 k-points) to 14 s (98 k-points, bands at 70 k-points) on 4 vCPUs, summing to 73 s.", "r²SCAN+rVV10 single point with band energies (108 atoms, 1 k-point, bands at 5 k-points): 13 min on 16 vCPUs (Intel Xeon).", "The learned potential PET-MAD, first guess at the structure, which DFT may not use (6 atoms): 13 s on 4 vCPUs (Intel Xeon).", "The learned potential PET-MAD, relaxations of the shaken end members, with the choice of their supercell (108 atoms): 33 s on 4 vCPUs (Intel Xeon).", "HSE06 single point with band energies, 4 runs (6 atoms, bands at 3 k-points): from 32 s to 64 s (both of those: 128 k-points) on 16 vCPUs, summing to 3.1 min.", "icet and the learned potential PET-MAD, search for a special quasirandom structure, and its relaxation to start DFT from (108 atoms): 30 s on 4 vCPUs (Intel Xeon).", "r²SCAN+rVV10+SOC single point with band energies, 2 runs (6 atoms, 18 k-points, bands at 3 k-points): 32 to 45 s each on 4 vCPUs.", "r²SCAN+rVV10+SOC single point with band energies (108 atoms, 1 k-point, bands at 2 k-points): 32 min on 32 vCPUs (AMD EPYC).", "HSE06 single point with unfolded bands (108 atoms, 1 k-point, bands at 3 k-points): 28 min on 32 vCPUs (AMD EPYC).", "Together these used 55 vCPU-hours.", "Its runs, timed or not, include those on its pure end members."]}}